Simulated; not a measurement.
{"formula": "Cs2Cu3ZrF12", "space_group": "R-3m", "property": "a calculation that gave no result", "of": {"calculation": "magnetocrystalline anisotropy", "settings": {"functional": "r2SCAN", "self-consistent": false}}, "method": {"name": "magnetocrystalline anisotropy, for the crystal as relaxed in r²SCAN+U (U = 3 eV on Cu)", "program": "dft"}, "notes": ["The remaining notes are on the crystal's structure and ground state.", "A non-collinear magnetic order, of which none was calculated, may be lower.", "In our tests on five chlorides and bromides, the gap in r²SCAN with a U was up to 1.5 eV too narrow. We have tested no fluoride, whose gap may be several eV too narrow.", "r²SCAN+U can choose the wrong magnetic order, or give one to a crystal that really has none."], "caution": "The crystal's structure or ground state is in some doubt; see the notes after the results.", "structure": {"cell": {"a": 7.164, "c": 20.408}, "sites": [["Cs", "6c", 0, 0, 0.3964], ["Cu", "9d", 0.5, 0, 0.5], ["Zr", "3a", 0, 0, 0], ["F", "18h", 0.13, 0.87, 0.1803], ["F", "18h", 0.1351, 0.8649, 0.9452]], "relaxed_in": "r²SCAN+U (U = 3 eV on Cu)", "starting_structure": "a measured one from the Crystallography Open Database"}, "ground_state": {"method": "r²SCAN+U", "program": "dft", "energy_above_hull_meV_per_atom": 5, "magnetic_order": "ferrimagnetic", "kind_of_order_is_decided_in_this_method": false}, "notes_on_the_results": {"notes": ["The anisotropy is not settled, since second variation couldn't be solved, and self-consistent runs alone aren't made for an order of so low a symmetry. The finest k-mesh has 36 points, with a smearing of 0.05 eV.", "The remaining notes are on the crystal's structure and ground state.", "The crystal lies 5 meV per atom above another structure of this formula, a measured one (COD 4000810) in space group P2_1/m.", "The magnetic order is undecided, since the lowest states are too close to rank with confidence.", "The gap depends on the order: in r²SCAN+U and on the same k-points, another state, with opposed spins and no net moment, has a gap that is 0.17 eV wider.", "In its magnetic order, a distortion shifts atoms by up to 0.01 Å, which is averaged out in the structure that is given."]}, "run_times": {"this_calculation": ["r²SCAN single point with force-theorem magnetic anisotropy, stopped by an error (18 atoms, 36 k-points, spin-polarised): 30 s on 16 vCPUs (AMD EPYC).", "r²SCAN single point (18 atoms, 36 k-points, spin-polarised): 34 s on 4 vCPUs (AMD EPYC).", "pymatgen, Ewald sums of magnetic dipoles: 1 s on 4 vCPUs (AMD EPYC).", "Together these used 10 vCPU-minutes."]}}